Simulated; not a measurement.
{"formula": "BiAuO3", "space_group": "Pbcm", "property": "lattice thermal conductivity", "of": {"temperature_K": 600}, "method": {"name": "the phonons' Boltzmann equation with three-phonon, four-phonon and isotope scattering, and wave-like tunnelling between branches, on forces from r²SCAN", "program": "The DFT code, phono3py 4.13 and FourPhonon 1.3, with our own scripts for the force constants", "known_error": "In our tests near 300 K, some in PBEsol, crystals that were too anharmonic for this method or had imaginary modes came out at 0.3 to 4 times the measured value."}, "notes": ["The crystal is taken as perfectly ordered, and any mixing of its elements on one kind of site, as in a solid solution, would usually lower the conductivity, and greatly if their masses differ widely.", "Wavevectors q are in the reciprocal axes of the conventional cell.", "The vibrations are calculated without spin–orbit coupling, which can shift them with such heavy atoms."], "caution": "Some of these results are doubtful; see the notes after them.", "values": {"conductivity_W_per_m_K": null}, "structure": {"cell": {"a": 4.057, "b": 13.06, "c": 5.599}, "sites": [["Bi", "4d", 0.2044, 0.0765, 0.25], ["Au", "4d", 0.4119, 0.8293, 0.25], ["O", "4c", 0.3461, 0.25, 0], ["O", "8e", 0.2299, 0.5732, 0.5109]], "relaxed_in": "r²SCAN", "starting_structure": "a guess, made by putting other elements into another crystal's structure, and relaxing or resizing it with learned potentials"}, "ground_state": {"method": "r²SCAN", "program": "dft", "energy_above_hull_meV_per_atom": 5, "magnetic_order": "none"}, "notes_on_the_results": {"notes": ["The conductivity isn't settled, since at 600 K the calculated widths of its phonons are on average 11.7% of their frequencies, and we trust this perturbation theory only up to 8%. The fitted force constants give no imaginary phonon.", "The solution itself came to 1.08 W/(m K), as a mean over directions. That and the figures below may be far off, and count as no values. In our tests, crystals that were too anharmonic mostly came out at 0.4 to 0.9 times their measured conductivities, but CuI at 4 times. The force constants were fitted to the forces in 70 randomly displaced supercells, with Born charges found by perturbation theory with r²SCAN.", "By direction, the solution came to 0.62 W/(m K) along a, 1.06 along b and 1.56 along c.", "The heat capacity is 2.64 MJ/(m³ K). In displacements as large as classical thermal motion's, the cubic forces are 21% of the harmonic ones. The strongest bonds set that figure, which says little of a loosely held atom. Over all the modes, most of which carry little heat, the phonons' widths are on average 11.7% of their frequencies. Four-phonon collisions make 27% of the scattering of those that carry the heat.", "Half of the heat is carried by phonons below 46 cm⁻¹, and nine tenths below 378, in a spectrum that reaches 658 and whose widest gap runs from 494 to 539. Half is carried by free paths of over 2.5 nm, in modes that hold 1.8% of the heat capacity. Half is carried by phonons that are faster than 1.8 km/s, and half by those that live longer than 1.6 ps. These medians follow whichever modes still carry the heat, so more scattering can raise them. Those figures are of the mean over directions. In the worst one, half of the heat is carried by modes that hold 0.62% of the heat capacity, and the carriers' velocities have a median component that way of 1.2 km/s, and their lifetimes a median of 1.9 ps. In the best, those are 1.4%, 1.6 km/s and 1.4 ps.", "By frequency, in steps of 100 cm⁻¹ from zero, the shares of the heat are 68, 12, 7, 3, 3 and 3%, with 2% above 600. By branch, counted from the lowest at each wavevector, the first 6 carry 16, 16, 13, 6, 6 and 3%, and the other 54 together 40%.", "These are the 8 modes with the largest shares of the heat on this mesh of 351 wavevectors, each with its number of equivalent wavevectors, its frequency, speed and lifetime, and their joint share: branch 3 at q = (0, 0, 1/9), ×2, 33 cm⁻¹, 4.8 km/s, 8.5 ps, 4.4%; branch 3 at q = (1/13, 0, 1/9), ×4, 36 cm⁻¹, 4.2 km/s, 3.2 ps, 2.3%; branch 5 at q = (0, 1/3, 1/9), ×4, 43 cm⁻¹, 3.7 km/s, 3.2 ps, 2.2%; branch 5 at q = (1/13, 1/3, 1/9), ×8, 45 cm⁻¹, 3.3 km/s, 2.3 ps, 2.1%; branch 1 at q = (0, 1/3, 0), ×2, 15 cm⁻¹, 1.9 km/s, 16 ps, 1.8%; branch 1 at q = (0, 0, 1/9), ×2, 12 cm⁻¹, 1.8 km/s, 23 ps, 1.8%; branch 2 at q = (0, 1/3, 1/9), ×4, 24 cm⁻¹, 2.0 km/s, 8.7 ps, 1.7%; branch 1 at q = (1/13, 0, 0), ×2, 10 cm⁻¹, 1.6 km/s, 26 ps, 1.5%. The modes nearest Γ also stand for the longer waves that the mesh misses, so their shares, and those of the lowest frequencies, depend on the mesh. The four-phonon rates are sampled at random, so the lifetime and share of a mode that is scattered mostly that way can be far off.", "It would be 23% higher without four-phonon scattering, the same with one isotope of each element, and the same by relaxation times, which treat every collision as resisting the flow. Tunnelling between modes gives 47% of it, or 0.50 W/(m K), which is left out of the shares of the heat above. Our own correction for the longest sound waves, which phono3py's mesh samples poorly, gives 6% of the conductivity. In grains of 100 nm, whose walls scatter every phonon, it is 1.03 W/(m K), or 95% as much. That includes 0.50 W/(m K) of tunnelling, which was calculated again with the walls' scattering added to the modes' widths. Of the heat in those grains, tunnelling aside, half is carried below 51 cm⁻¹ and nine tenths below 400, and the lowest three branches carry 41%. With tunnelling, the conductivity within such a grain is 0.59 W/(m K) along a, 1.02 along b and 1.48 along c. Tunnelling isn't calculated again for the mean values without four-phonon scattering and with one isotope of each element, but is held at 0.50 W/(m K).", "By the fitted force constants, the lowest optical mode at Γ is 35 cm⁻¹, moving the atoms mostly along a, with 76% of its kinetic energy on Bi and 15% on Au; and the lowest mode of the waves that double the cell, at q = (0, 1/2, 0), is 23 cm⁻¹, moving the atoms mostly along a, with 53% of its kinetic energy on Bi, 37% on Au and 10% on O. Under 40 cm⁻¹ the fit can be off by tens of cm⁻¹, and can hide a weak instability. A mode can be low because its atoms are heavy, so these shares needn't show which atom is held most loosely.", "At 600 K its phonons are strongly damped. Heat then also shifts their frequencies, which is left out, and can change the value by a third or more.", "A separate calculation of its harmonic spectrum, by frozen waves, found no imaginary mode at its own wavevectors.", "The remaining notes are on the crystal's structure and ground state.", "In our tests on compounds of Rh, Ir, Pd, Pt or Au with oxygen or a halogen, so narrow a gap in r²SCAN was typically 45 to 65% narrower than HSE06's, which may itself be too wide."]}, "run_times": {"this_property": ["Drawing of randomly displaced supercells: 1 s on 4 vCPUs (AMD EPYC).", "r²SCAN single point, 74 runs: from 11 s (60 atoms, 12 k-points) to 50 s (100 atoms, 12 k-points) on 16 vCPUs (AMD EPYC), summing to 31 min.", "r²SCAN DFPT permittivity and Born charges with their ground state (20 atoms, 80 k-points, further k-points of its own for the field's response): 44 s on 16 vCPUs (AMD EPYC).", "phono3py and FourPhonon, phonon Boltzmann transport with three-phonon scattering and randomly sampled four-phonon processes, after a fit of force constants to given forces (20 atoms, 351 three-phonon q-points): 3.6 min on 16 vCPUs (AMD EPYC).", "Together these used 9.4 vCPU-hours."]}}